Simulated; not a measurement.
{"formula": "Ca2LaAu3", "space_group": "Cmmm", "property": "orbital make-up of the electronic states", "method": {"name": "r²SCAN, with Löwdin's projections of the states", "program": "our DFT code", "known_error": "In our tests on 61 crystals, our DFT code and VASP agreed within 0.05 eV on a centre and 1 point on a share nine times in ten, but another choice of orbitals often changes a share by 10 to 60% of itself, and typically moves a centre by 0.1 eV, or by 0.3 for an early metal's d and 0.7 for a metal's p."}, "notes": ["Our DFT code projects the states on free atoms' orbitals, made orthogonal by Löwdin's method, and our own script averages over energy, so counts and shares are approximate.", "A shell's centre is the mean energy of the middle 80% of its filled states, over all its element's atoms, and its marks are the means around their 10% and 90% points. Its count includes its share of the bonds, so a formally empty shell has one too.", "Energies are from the Fermi level, and states are counted down to −12 eV, or −17 for La 5d. A shell may have gaps between its marks, so its centre is a mean and needn't be a level. Weight in a distant band can pull a mark far out, and the centre too.", "Densities of states are of both spins, and are converged to about 5%, except beside narrow peaks and in dips. Those at the Fermi level are averaged over about 0.1 eV, so beside a steep edge they take in its tail.", "The rest of the states lies in shells that aren't named, such as most elements' outer s, or in no orbital, as between the atoms. Most metals' empty p shells aren't projected on, so their neighbours' counts and shares take in part of that weight.", "The empty d shell of Ca is projected on for the shares, and not for the counts.", "The d shells of Ca and La are wide enough to take in part of the neighbours' states, so their weight in the filled states and at the Fermi level can be too high.", "The f shell of La is empty in the free atom, so its count is mixed in from other states, and its weight in the filled states and at the Fermi level depends much on the projection.", "These states are calculated without spin–orbit coupling, which would split Au 5d."], "values": {"filled_shells": {"La 5d": {"electrons_per_atom": 2.6, "centre_eV": -2.51, "lower_mark_eV": -5.4, "upper_mark_eV": -0.2}, "La 4f": {"electrons_per_atom": 0.2, "centre_eV": -2.42, "lower_mark_eV": -5.1, "upper_mark_eV": -0.1}, "Au 5d": {"electrons_per_atom": 9.7, "centre_eV": -4.79, "lower_mark_eV": -5.3, "upper_mark_eV": -4.1}}, "states_at_the_fermi_level_per_eV_per_atom": 0.59, "mean_states_per_eV_per_atom_in_ranges_from_the_fermi_level": {"−1.5 to 0 eV": 0.41, "−0.3 to 0 eV": 0.62, "0 to 0.3 eV": 0.63, "0 to 1.5 eV": 0.7}, "shares_at_the_fermi_level_percent": {"La 5d": 27, "Ca 3d": 25, "Au 5d": 5, "La 4f": 4, "the rest": 39}, "states_at_the_fermi_level_per_eV_per_atom_of_its_element": {"Ca 3d": 0.44, "La 5d": 0.97, "La 4f": 0.13, "Au 5d": 0.064}}, "structure": {"cell": {"a": 5.185, "b": 15.549, "c": 3.665}, "sites": [["Ca", "4i", 0, 0.3298, 0], ["La", "2a", 0, 0, 0], ["Au", "2c", 0.5, 0, 0.5], ["Au", "4j", 0, 0.1661, 0.5]], "relaxed_in": "r²SCAN", "starting_structure": "a calculated one from the Alexandria database"}, "ground_state": {"method": "r²SCAN", "program": "our DFT code", "energy_above_hull_meV_per_atom": 36, "magnetic_order": "none"}, "notes_on_the_results": {"notes": ["Within 1.5 eV of the Fermi level the density of states, per eV and atom and averaged over about 0.1 eV, is highest (0.97) at the upper end of that range. Within 1.5 eV of the Fermi level it is lowest (0.11) at the lower end of that range."]}, "run_times": {"this_property": ["Our DFT code, r²SCAN single point with density of states, 2 runs (6 atoms, 490 k-points, 3,528-point k-mesh for the density of states): 19 to 27 s each on 16 vCPUs (AMD EPYC).", "Of these, the runs added for the analysis of the shells (methods run: r²SCAN) used 5.1 vCPU-minutes.", "Of these, the runs added for the analysis of the Fermi level (methods run: r²SCAN) used 7.2 vCPU-minutes.", "A calculation may also rest on runs that weren't added for it."]}}